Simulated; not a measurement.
{"formula": "Sb2Te3", "space_group": "R-3m", "property": "point defect", "of": {"defect": "interstitial W"}, "method": {"name": "DD-RSH-CAM supercell at one k-point, with the atoms relaxed from where r²SCAN+rVV10 left them after a search in PBEsol, and corrected for its size, with r²SCAN+rVV10's changes of energy in a larger supercell of 95 atoms", "program": "VASP 6.6.1, with our DFT code for the band gap and the permittivities, and pydefect 0.10.1 for the correction", "known_error": "Only four levels of V to Ni in semiconductors were checked, which were 0.5 eV from measured ones on average and up to 1.2; those tests had no larger supercell, no relaxation in the hybrid and no 4d or 5d guest. This method failed a later check on impurities in Ge, which was that check's only host with a gap under 1 eV. It missed 3 of 7 measured levels, and we allowed at most a fifth. With each missed one put at a band edge, it was off by 30% of the gap on average, and a guess of mid-gap by 38%. That leaves out 23 more, which it hadn't settled or hadn't been run for."}, "notes": ["Those differ slightly, which adds to the error of any difference between the runs, and can by itself fail a check.", "Where W has a partly filled d or f shell, its levels are less sure, since its starting structures and spins come from semilocal functionals, and a hybrid too can misplace such a shell.", "Each charge's spin was chosen at a k-point that splits degenerate levels, and in PBEsol unless another came close there, so a higher one may be the true one. Only its likeliest places were calculated, so a lower one may have been missed. Only the nearest neighbours are listed, so longer bonds may be left out.", "Spin–orbit coupling is left out, though it is strong in the 5d shell of W, so any level or spin that involves that shell is less sure.", "The remaining notes are on the crystal's structure and ground state.", "The ground state's two gaps alone don't show whether spin–orbit coupling has inverted the bands.", "Without spin–orbit coupling, a narrow gap in r²SCAN+rVV10 of a compound of Sb, Te, Hg or Tl can be too wide as well as too narrow.", "With spin–orbit coupling a gap in r²SCAN+rVV10 is usually too narrow, unless the bands are inverted, so it needn't be nearer the real one than the gap without."], "caution": "Some of these results are doubtful; see the notes after them.", "structure": {"cell": {"a": 4.284, "c": 30.999}, "sites": [["Sb", "6c", 0, 0, 0.3971], ["Te", "3a", 0, 0, 0], ["Te", "6c", 0, 0, 0.2148]], "relaxed_in": "r²SCAN+rVV10", "starting_structure": "a measured one from the Crystallography Open Database"}, "values": {"host_band_gap_eV": 0.3, "stable_charges": null, "transition_levels": [{"charges": "+2/+1", "above_valence_band_eV": null, "below_conduction_band_eV": null}, {"charges": "+1/0", "above_valence_band_eV": null, "below_conduction_band_eV": null}]}, "ground_state": {"method": "r²SCAN+rVV10", "program": "our DFT code", "energy_above_hull_meV_per_atom": 0, "magnetic_order": "none"}, "notes_on_the_results": {"notes": ["Charges from +4 to +2 were calculated, in a supercell of 50 atoms whose images lie 11.3 Å apart. There, at one mean-value k-point, away from Γ, VASP relaxed 14 defect structures with PBEsol, and then, with r²SCAN+rVV10, the best at each charge that the defect held. A relaxation stops, often at its first step in the second functional, once it is predicted to gain under 4 meV more in the first or 8 meV in the second, and that gain is counted. One that runs out of steps may have up to 50 meV left. The size correction (after Kumagai and Oba) uses a static permittivity of 26 to over 200 by axis, from our DFT code's perturbation theory with r²SCAN. That functional gives this crystal a direct gap of only 0.31 eV, so the permittivity is a rough one, from a coarse k-mesh that avoids the points of high symmetry.", "VASP then relaxed the perfect cell and three of the defect's structures in DD-RSH-CAM, on the same lattice but without dispersion forces. The perfect cell's atoms moved by up to 0.05 Å, which gained 0.08 eV, and the defect's structures were given the same moves beforehand. The valence-band top is the perfect cell's highest level, moved by r²SCAN's step from its k-point to the true top. The gap of 0.30 eV is DD-RSH-CAM's by our DFT code on r²SCAN's structure, plus the 0.01 eV by which relaxing widened it at the cell's k-point. These values leave out spin–orbit coupling, which narrows the ground state's gap by 0.20 eV. DD-RSH-CAM's share of exact exchange falls from 100% at short range to 3% at long range, which is the inverse of the crystal's electronic permittivity, and is half way between at 0.4 Å.", "With r²SCAN+rVV10, VASP also relaxed the states that are stable or nearly so in a larger supercell, of 95 atoms whose images lie 14.9 Å apart, and corrected them likewise. That changed their energies by +0.20 eV at +4, −0.10 eV at +3 and −0.13 eV at +2. DD-RSH-CAM wasn't run in that cell, and its energies at those charges are given the same changes.", "As the Fermi level rises through the gap, the defect's charge seems to go from +2 to +1, then 0. (+2/+1) isn't settled: at a charge of +1, a further electron may well be held like the one before it, but this method can't show by how much. (+1/0) isn't settled: at a charge of +1, a further electron may well be held like the one before it, but this method can't show by how much. It isn't known whether the defect can turn negative.", "Counting from the valence-band top, the study from r²SCAN+rVV10's energies, in HSE06's gap of 0.4 eV, has (+2/+1) not settled; (+1/0) not settled. Not all of that study's levels are settled.", "At a charge of +2, with two unpaired electrons and 78% of the atoms' spin on one W, it has 1 Sb at 2.71 Å and 6 Te at 2.79 to 2.93 Å.", "At a charge of +4 it can rearrange, but the best such structure that was found misses being stable by 0.27 eV where it comes nearest: it has 5 Te at 2.49 to 2.84 Å and 1 Sb at 2.80 Å, and one Te atom has moved 0.7 Å away from it.", "The defect's own relaxation in DD-RSH-CAM gained 0.18 eV at +4, 0.17 eV at +3 and 0.11 eV at +2.", "This defect has settled charges or levels only in r²SCAN+rVV10, so no other functional confirms them.", "The remaining notes are on the crystal's structure and ground state.", "Learned potentials relaxed some other structures of this formula and put them higher, and DFT didn't calculate them, so one may still be lower."]}, "run_times": {"this_property": ["Our DFT code, r²SCAN DFPT permittivity and Born charges with their ground state (5 atoms, 338 k-points, further k-points of its own for the field's response): 1.8 min on 16 vCPUs (Intel Xeon).", "Our DFT code, RPA@r²SCAN dielectric matrix at one q-point with its ground state (5 atoms, 4 k-points, 685 empty bands, 150 eV screening cutoff): 7 s on 16 vCPUs (AMD EPYC).", "Our DFT code, DD-RSH-CAM single point (5 atoms, 100 k-points): 27 s on 16 vCPUs (AMD EPYC).", "Our DFT code, DD-RSH-CAM's screened stand-in single point with band energies, 4 runs (5 atoms, 100 k-points): from 44 s (bands at 3 k-points) to 89 s (bands at 8 k-points) on 16 vCPUs (AMD EPYC), summing to 3.9 min.", "Our DFT code, r²SCAN single point, 2 runs (5 atoms): 3 s (64 k-points) and 5 s (338 k-points) on 4 vCPUs (AMD EPYC 9R45).", "Our DFT code, r²SCAN single point with band energies (5 atoms, 169 k-points, bands at 88 k-points): 3 s on 16 vCPUs (Intel Xeon).", "Our DFT code, r²SCAN single point with band energies, 4 runs (5 atoms): from 3 s (121 k-points, bands at 4 k-points) to 5 s (169 k-points, bands at 23 k-points) on 4 vCPUs, summing to 16 s.", "Our DFT code, HSE06 single point with band energies (5 atoms, 100 k-points, bands at 8 k-points): 64 s on 16 vCPUs (AMD EPYC).", "Our DFT code, r²SCAN DFPT permittivity and Born charges with their ground state (5 atoms, 50 k-points): 73 s on 4 vCPUs (AMD EPYC).", "Our DFT code, r²SCAN DFPT Γ-point phonons with their ground state (5 atoms, 50 k-points): 2.5 min on 4 vCPUs (AMD EPYC).", "pydefect, finite-size charge corrections, 24 runs: 2 to 5 s each on 4 vCPUs (AMD EPYC), summing to 83 s.", "Its runs, timed or not, include those on the perfect crystal, and the semilocal search for the defect's structures."]}}